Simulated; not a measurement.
{"formula": "AgCuTiTe3", "space_group": "C2/m", "property": "band gap under pressure", "method": {"name": "r²SCAN+rVV10, from cells of slightly less and more volume with the shape and atoms relaxed, at 0 K", "program": "dft", "known_error": "In our tests of r²SCAN on nine mostly stiff crystals without moments, the gap's dE/d ln V was on average 1.0 eV from the measured one and its dE/dP 7 meV per GPa, though a soft crystal's error per GPa can be many times that."}, "notes": ["The slopes leave out spin–orbit coupling, which can change them.", "The remaining notes are on the crystal's structure and ground state.", "r²SCAN+rVV10 puts Cu's and Ag's filled d levels too high, so such a compound's gap is typically 0.6 to 1.1 eV too narrow, and can close."], "values": {"gap_slope_with_pressure_meV_per_GPa": -40.8, "gap_slope_with_log_volume_eV": 1.82, "least_direct_gap_slope_with_log_volume_eV": 1.6, "hydrostatic_bulk_modulus_GPa": 44.6}, "structure": {"cell": {"a": 20.489, "b": 4.057, "c": 7.108, "beta": 94.46}, "sites": [["Ag", "4i", 0.0394, 0, 0.172], ["Cu", "4i", 0.283, 0, 0.5709], ["Ti", "4i", 0.3513, 0, 0.9276], ["Te", "4i", 0.0981, 0, 0.8376], ["Te", "4i", 0.2461, 0, 0.2107], ["Te", "4i", 0.4094, 0, 0.606]], "relaxed_in": "r²SCAN+rVV10", "starting_structure": "a calculated one, made by putting other elements into a structure from the Materials Project or the Crystallography Open Database and relaxing it with the learned potential PET-OMat"}, "ground_state": {"method": "r²SCAN+rVV10", "program": "dft", "energy_above_hull_meV_per_atom": 37, "band_gap_eV": 0.14, "band_gap_with_spin_orbit_eV": 0.1, "magnetic_order": "none"}, "notes_on_the_results": {"notes": ["With 1% less and more volume (steps of 0.01 in ln V), and the shape and atoms relaxed, the pressure changes by +0.46 and −0.43 GPa, which is a bulk modulus of 44.6 GPa. Each 1% of volume changes a by 0.42%, b by 0.23% and c by 0.38%, and the angles too.", "The r²SCAN+rVV10 gap changes by −18 meV when squeezed and by +18 meV when stretched, so dE/d ln V is 1.82 eV and dE/dP is −40.8 meV per GPa.", "The least direct gap changes by −16 meV when squeezed and by +15 meV when stretched, so its dE/d ln V is 1.60 eV and its dE/dP is −35.8 meV per GPa."]}, "run_times": {"this_property": ["r²SCAN+rVV10 relaxation in a fixed cell, 7 runs (12 atoms, 144 k-points): from 18 s (3 steps) to 32 s (5 steps) on 16 vCPUs, summing to 3.0 min.", "r²SCAN+rVV10 single point with band energies, 3 runs (12 atoms, bands at 134 k-points): from 17 s to 20 s (both of those: 100 k-points) on 16 vCPUs (AMD EPYC), summing to 56 s.", "Together these used 63 vCPU-minutes."]}}